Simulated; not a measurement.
{"formula": "Zr2Fe", "space_group": "C2/m", "property": "altermagnetism and spin splitting", "method": {"name": "r²SCAN", "program": "dft", "known_error": "Its classing of a given order agreed with a second analysis for all 137 antiferromagnets in our tests, so it is as sure as the calculated order and structure."}, "notes": ["The remaining notes are on the crystal's structure and ground state.", "r²SCAN puts the magnetic metals Cr, Fe and Co too low in energy beside many of their compounds, so one that has been made can seem unstable, most of all where that element is among its competing phases.", "r²SCAN can give a metal moments that are too large, or that the real one lacks, and can choose the wrong order."], "caution": "The crystal's structure or ground state is in some doubt; see the notes after the results.", "structure": {"cell": {"a": 11.099, "b": 3.349, "c": 7.511, "beta": 124.33}, "sites": [["Zr", "4i", 0.0867, 0, 0.3737], ["Zr", "4i", 0.3384, 0, 0.929], ["Fe", "4i", 0.3646, 0, 0.3234]], "relaxed_in": "r²SCAN", "starting_structure": "a calculated one from the Alexandria database"}, "values": {"is_altermagnet": false, "largest_spin_moment_within_a_sphere_μB": 1.76}, "ground_state": {"method": "r²SCAN", "program": "dft", "energy_above_hull_meV_per_atom": 119, "magnetic_order": "antiferromagnetic"}, "notes_on_the_results": {"notes": ["In the calculated order, spins are parallel out to 4.28 Å, and opposed in all of the Fe–Fe pairs at 4.35 Å and in all at 4.89 Å. The real crystal's pattern can be another.", "It isn't an altermagnet, since a translation takes one spin's atoms to the other's, which makes the two spins' bands the same at every k-point. None of the orders that were searched is one.", "The remaining notes are on the crystal's structure and ground state.", "Another structure of this formula, a measured one (COD 1523794) in space group I4/mcm, lies 7 meV per atom below the crystal."]}}